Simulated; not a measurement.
{"formula": "As4Te3", "space_group": "R-3m", "property": "electric field gradients and quadrupole couplings", "method": {"name": "r²SCAN+rVV10", "program": "dft", "known_error": "In our tests on 74 crystals, 83 quadrupole couplings of various elements lay typically 10% from the measured ones, and within 25% four times in five, though small ones can be far off."}, "notes": ["The gradients are for atoms at rest. Vzz is the tensor's principal value of largest size. A coupling is the size of eQVzz/h, for the isotope's tabulated quadrupole moment Q (Stone, IAEA, INDC(NDS)-0833, 2021). A site's number counts its element's sites in the structure's order.", "Spin–orbit coupling is left out, which can move the gradients at and beside Te. In our tests it moved some heavy elements' by next to nothing, and Bi's in Bi₂Se₃ by over half."], "caution": "Some of these results are doubtful; see the notes after them.", "values": {"sites": {"As1": {"Vzz_1e21_V_per_m2": -6.78, "asymmetry": 0.0, "Vzz_axis": "along c", "isotope": "75As", "quadrupole_coupling_size_MHz": 51.0, "highest_NQR_line_MHz": 25.5}, "As2": {"Vzz_1e21_V_per_m2": 3.28, "asymmetry": 0.0, "Vzz_axis": "along c", "isotope": "75As", "quadrupole_coupling_size_MHz": 24.7, "highest_NQR_line_MHz": 12.3}, "As3": {"Vzz_1e21_V_per_m2": -7.66, "asymmetry": 0.0, "Vzz_axis": "along c", "isotope": "75As", "quadrupole_coupling_size_MHz": 57.6, "highest_NQR_line_MHz": 28.8}, "As4": {"Vzz_1e21_V_per_m2": 2.6, "asymmetry": 0.0, "Vzz_axis": "along c", "isotope": "75As", "quadrupole_coupling_size_MHz": 19.5, "highest_NQR_line_MHz": 9.77}, "Te1": {"Vzz_1e21_V_per_m2": 13.1, "asymmetry": 0.0}, "Te2": {"Vzz_1e21_V_per_m2": -4.93, "asymmetry": 0.0}, "Te3": {"Vzz_1e21_V_per_m2": null}}}, "structure": {"cell": {"a": 3.972, "c": 79.971}, "sites": [["As", "6c", 0, 0, 0.0282], ["As", "6c", 0, 0, 0.2538], ["As", "6c", 0, 0, 0.3203], ["As", "6c", 0, 0, 0.4599], ["Te", "6c", 0, 0, 0.1031], ["Te", "6c", 0, 0, 0.1866], ["Te", "6c", 0, 0, 0.3927]], "relaxed_in": "r²SCAN+rVV10", "starting_structure": "a guess, made by putting other elements into another crystal's structure, and relaxing or resizing it with learned potentials"}, "ground_state": {"method": "r²SCAN+rVV10", "program": "dft", "energy_above_hull_meV_per_atom": 42, "magnetic_order": "none"}, "notes_on_the_results": {"notes": ["In 10²¹ V/m², Vzz comes out as −0.24 (asymmetry 0.00) at Te3. That isn't given as a value, since it changes much with the k-points.", "By Löwdin's projections, As1's p orbital along the axis of Vzz holds 1.16 electrons, and the two across it 1.02 each on average; As2's p orbital along the axis of Vzz holds 0.99 electrons, and the two across it 1.03 each on average; As3's p orbital along the axis of Vzz holds 1.15 electrons, and the two across it 1.01 each on average. These counts move charge from anions to cations, so they compare only between sites with like neighbours, and to about 0.03 electron. In our tests an imbalance of under 0.2 electron followed the gradient poorly.", "At Te1 and Te2, a coarser mesh of k-points may change the gradient by up to a quarter, or by 0.04 × 10²¹ V/m² where it is small."]}, "run_times": {"this_property": ["r²SCAN+rVV10 single point with electric field gradients, 2 runs (14 atoms): 22 s (512 k-points) and 23 s (361 k-points) on 16 vCPUs (AMD EPYC).", "r²SCAN+rVV10 single point (14 atoms, 361 k-points): 29 s on 16 vCPUs (AMD EPYC).", "Together these used 20 vCPU-minutes."]}}